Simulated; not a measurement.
{"formula": "ZnSbF5", "space_group": "Cc", "property": "spin–orbit splittings at the band edges", "method": {"name": "r²SCAN with spin–orbit coupling", "program": "dft", "known_error": "In our tests on 11 semiconductors with no atom heavier than tellurium, r²SCAN's split-off energies were typically 5% under the measured ones (in Carrier and Wei, arXiv:cond-mat/0403409), while its gaps are usually too narrow, and its spin splittings have had only one test against measurement (Sakano et al., arXiv:1205.3005)."}, "notes": ["The bands, and so the gap, were made self-consistent with spin–orbit coupling, with no atom moved.", "Coordinates of k are in the reciprocal axes of the conventional cell.", "The remaining notes are on the crystal's structure and ground state.", "The gap of a halide in r²SCAN is typically 25 to 35% too narrow, by our tests."], "caution": "The crystal's structure or ground state is in some doubt; see the notes after the results.", "values": {"r²SCAN_gap_without_the_coupling_eV": 4.44, "r²SCAN_gap_with_the_coupling_eV": 4.41, "valence_top_at": "zone-boundary point k = (1, 0, 0)", "conduction_bottom_at": "near k = (0.48, 0.49, −0.47)", "valence_spin_splitting_meV": 0, "valence_spin_splitting_coefficient_α_eV_Å": "under 0.05", "conduction_spin_splitting_meV": 7, "conduction_spin_splitting_coefficient_α_eV_Å": 0.18}, "structure": {"cell": {"a": 8.797, "b": 5.647, "c": 9.229, "beta": 114.61}, "sites": [["Zn", "4a", 0, 0.238, 0], ["Sb", "4a", 0.2246, 0.2395, 0.7405], ["F", "4a", 0.1389, 0.4099, 0.1988], ["F", "4a", 0.2017, 0.2023, 0.9589], ["F", "4a", 0.3355, 0.3173, 0.5858], ["F", "4a", 0.4047, 0.0273, 0.3334], ["F", "4a", 0.4235, 0.42, 0.8849]], "relaxed_in": "r²SCAN", "starting_structure": "a calculated one from the Alexandria database"}, "ground_state": {"method": "r²SCAN", "program": "dft", "energy_above_hull_meV_per_atom": 74, "magnetic_order": "none"}, "notes_on_the_results": {"notes": ["Without the coupling, neither edge is a threefold level that lies clear of the other bands, so no split-off energy is given.", "Spins at the valence edge: the band's two branches lie within 1 meV of each other. Near the zone-boundary point k = (1, 0, 0) they have no splitting that is linear in k, or one with a coefficient under 0.05 eV Å. The fit gives about 0.034, which is too small to be resolved here.", "Spins at the conduction edge: the band's two branches lie 7.3 meV apart. The edge lies 0.022 Å⁻¹ from the zone-boundary point k = (0.5, 0.5, −0.5), where time reversal makes them meet, and 1.8 meV lower than the band there. Near that point they part by 2αk, with a linear coefficient α of 0.18 eV Å roughly along [1 3 −1], 0.09 roughly along [3 1 3], and next to nothing at right angles to both. The spins mix Rashba's pattern with a radial one. Their component along any one axis makes up at most 81% of their squared length, with each direction of k weighted by its splitting squared. The points that are equivalent to it, or nearly, have other axes, and over them all the share is 53%. Rashba's pattern makes up 43% of the spins' squared length, with the same weights.", "The remaining notes are on the crystal's structure and ground state.", "Another structure of this formula, one from the Materials Project in space group P2_1/c, lies 39 meV per atom below the crystal."]}, "run_times": {"this_property": ["r²SCAN+SOC single point with band energies (14 atoms, 48 k-points, with a search for the band edges over many further k-points): 39 s on 16 vCPUs (AMD EPYC)."]}}